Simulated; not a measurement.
{"formula": "Gd(SH)2Cl", "space_group": "P2_1/m", "property": "electric field gradients and quadrupole couplings", "method": {"name": "r²SCAN+rVV10", "program": "dft", "known_error": "In our tests on 74 crystals, none a known magnet or with a U, 83 quadrupole couplings lay typically 10% from the measured ones, but small ones can be far off, and in four salts with nearly degenerate d orbitals Fe's Mössbauer splittings were mostly 1.6 to 3 times too large."}, "notes": ["The gradients are for atoms at rest. Vzz is the tensor's principal value of largest size. A coupling is the size of eQVzz/h, for the isotope's tabulated quadrupole moment Q (Stone, IAEA, INDC(NDS)-0833, 2021). A site's number counts its element's sites in the structure's order.", "Spin–orbit coupling is left out, which can move the gradients at and beside Gd. In our tests it moved some heavy elements' by next to nothing, and Bi's in Bi₂Se₃ by over half.", "The gradient at Gd is less sure than the known error says: in our tests on three metals, Gd's was 0.4 to 1.6 times the measured one.", "The gradients are those of the magnetic state, whose order, uneven filling of the orbitals or slight distortion can give a site a gradient or an asymmetry that the structure's symmetry forbids. Where it makes a site's atoms differ, the largest is given. An NQR line leaves out the hyperfine field of that order, which would split it.", "Our tests had no ²H.", "The remaining notes are on the crystal's structure and ground state.", "The gap in r²SCAN+rVV10 is typically 20 to 30% too narrow, by our tests.", "r²SCAN+rVV10 can choose the wrong magnetic order, or give one to a crystal that really has none."], "caution": "Some of these results are doubtful; see the notes after them.", "structure": {"cell": {"a": 7.546, "b": 4.189, "c": 7.71, "beta": 120.81}, "sites": [["Gd", "2e", 0.1706, 0.25, 0.3359], ["H", "2e", 0.2683, 0.25, 0.8985], ["H", "2e", 0.6271, 0.25, 0.2289], ["S", "2e", 0.101, 0.25, 0.9171], ["S", "2e", 0.8146, 0.25, 0.3973], ["Cl", "2e", 0.5848, 0.25, 0.6924]], "relaxed_in": "r²SCAN+rVV10", "starting_structure": "a calculated one, made by putting other elements into a structure from the Materials Project or the Crystallography Open Database and relaxing it with the learned potential PET-OMat"}, "values": {"sites": {"Gd": {"Vzz_1e21_V_per_m2": 3.98, "asymmetry": 0.9, "isotope": "155Gd", "quadrupole_coupling_size_MHz": 122, "highest_NQR_line_MHz": 68.8}, "H1": {"Vzz_1e21_V_per_m2": 2.24, "asymmetry": 0.02, "isotope": "2H", "quadrupole_coupling_size_MHz": 0.154, "highest_NQR_line_MHz": 0.117}, "H2": {"Vzz_1e21_V_per_m2": 2.22, "asymmetry": 0.02, "isotope": "2H", "quadrupole_coupling_size_MHz": 0.153, "highest_NQR_line_MHz": 0.116}, "S1": {"Vzz_1e21_V_per_m2": 16.4, "asymmetry": 0.13, "isotope": "33S", "quadrupole_coupling_size_MHz": 27.4, "highest_NQR_line_MHz": 13.8}, "S2": {"Vzz_1e21_V_per_m2": 16.7, "asymmetry": 0.1, "isotope": "33S", "quadrupole_coupling_size_MHz": 28.0, "highest_NQR_line_MHz": 14.0}, "Cl": {"Vzz_1e21_V_per_m2": -4.41, "asymmetry": 0.57, "Vzz_axis": "at 73° to its shortest bond (to Gd)", "isotope": "35Cl", "quadrupole_coupling_size_MHz": 8.71, "highest_NQR_line_MHz": 4.58}}}, "ground_state": {"method": "r²SCAN+rVV10", "program": "dft", "energy_above_hull_meV_per_atom": 0, "magnetic_order": "ferromagnetic", "kind_of_order_is_decided_in_this_method": false}, "notes_on_the_results": {"notes": ["By Löwdin's projections, Cl's p orbital along the axis of Vzz holds 1.88 electrons, and the two across it 1.80 each on average. These counts move charge from anions to cations, so they compare only between sites with like neighbours, and to about 0.03 electron. In our tests an imbalance of under 0.2 electron followed the gradient poorly.", "Where the asymmetry is near 1, Vzz's sign and axis say little.", "The remaining notes are on the crystal's structure and ground state.", "The crystal's strongest bonds, judged by their lengths, formed layers before its relaxation, and now form a three-dimensional network.", "The magnetic order is undecided, since the lowest states are too close to rank with confidence."]}, "run_times": {"this_property": ["r²SCAN+rVV10 single point with electric field gradients (12 atoms, 200 k-points, spin-polarised): 40 s on 16 vCPUs (Intel Xeon).", "r²SCAN+rVV10 single point (12 atoms, 200 k-points, spin-polarised): 18 s on 16 vCPUs (AMD EPYC).", "Together these used 15 vCPU-minutes."]}}